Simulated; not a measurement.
{"formula": "CsCdMnCl6", "space_group": "C2", "property": "orbital make-up of the electronic states", "method": {"name": "r²SCAN+U+rVV10 (U = 1.7 eV on Mn), with Löwdin's projections of the states", "program": "our DFT code", "known_error": "In our tests on eleven compounds of Cr to Ni, VASP's U, which acts on other orbitals than our DFT code's, gave the d states 1 to 9 points more of the valence edge, in one made the lowest empty state another band's, and moved the d states' centre up by up to 0.4 eV and the anion's p down by up to 0.6 in the five where those were compared, while another choice of orbitals often changes a share by 10 to 60% of itself."}, "notes": ["Our DFT code projects the states on free atoms' orbitals, made orthogonal by Löwdin's method, and our own script averages over energy, so counts and shares are approximate.", "A shell's centre is the mean energy of the middle 80% of its filled states, over all its element's atoms, and its marks are the means around their 10% and 90% points. Its count includes its share of the bonds, so a formally empty shell has one too.", "In our tests against measurement (in arXiv:1505.05245 and arXiv:2007.11150), r²SCAN put the d states of Zn and Cd 1.6 to 3.2 eV too high.", "Energies are from the valence-band top, and states are counted down to −12 eV, or −17 for Cs 5p, Cd 4d and Cl 3p. A shell may have gaps between its marks, so its centre is a mean and needn't be a level. Weight in a distant band can pull a mark far out, and the centre too.", "The U lowers the filled states of the shell that it acts on and raises the empty ones, so these figures depend on its size.", "The shares of the highest filled and the lowest empty state are means over any states that are degenerate with them. Those within 0.3 eV can differ, since a flatter band nearby can outweigh that state.", "The rest of the states lies in shells that aren't named, such as most elements' outer s, or in no orbital, as between the atoms. Most metals' empty p shells aren't projected on, so their neighbours' counts and shares take in part of that weight.", "The empty d shell of Cs isn't projected on, so the other atoms' shares take in part of that weight.", "These states are calculated without spin–orbit coupling, which would split Cs 5p.", "The remaining notes are on the crystal's structure and ground state.", "In our tests on five chlorides and bromides, the gap in r²SCAN with a U was up to 1.5 eV too narrow.", "r²SCAN+U+rVV10 can choose the wrong magnetic order, or give one to a crystal that really has none."], "caution": "The crystal's structure or ground state is in some doubt; see the notes after the results.", "structure": {"cell": {"a": 6.79, "b": 10.807, "c": 7.725, "beta": 93.79}, "sites": [["Cs", "2a", 0, 0, 0], ["Cd", "2b", 0, 0.6736, 0.5], ["Mn", "2b", 0, 0.3197, 0.5], ["Cl", "4c", 0.1398, 0.4735, 0.6746], ["Cl", "4c", 0.1709, 0.1732, 0.6709], ["Cl", "4c", 0.2098, 0.8061, 0.7089]], "relaxed_in": "r²SCAN+U+rVV10 (U = 1.7 eV on Mn)", "starting_structure": "a calculated one from the Alexandria database"}, "values": {"filled_shells": {"Cs 5p": {"electrons_per_atom": 6.0, "centre_eV": -6.39, "lower_mark_eV": -6.5, "upper_mark_eV": -6.0}, "Cd 4d": {"electrons_per_atom": 10.0, "centre_eV": -6.79, "lower_mark_eV": -6.9, "upper_mark_eV": -6.2}, "Mn 3d": {"electrons_per_atom": 5.0, "centre_eV": -3.64, "lower_mark_eV": -4.6, "upper_mark_eV": -1.4}, "Cl 3p": {"electrons_per_atom": 5.6, "centre_eV": -1.81, "lower_mark_eV": -3.7, "upper_mark_eV": -0.6}}, "shares_within_0.3_eV_of_the_valence_band_top_percent": {"Cl 3p": 76, "Mn 3d": 22, "the rest": 2}, "shares_within_0.3_eV_of_the_conduction_band_bottom_percent": {"Cl 3p": 58, "Mn 3d": 39, "the rest": 3}, "shares_of_the_highest_filled_state_percent": {"Cl 3p": 77, "Mn 3d": 21, "the rest": 2}, "shares_of_the_lowest_empty_state_percent": {"Cl 3p": 57, "Mn 3d": 39, "the rest": 4}, "other_spins_edge_below_the_valence_band_top_eV": 0.47, "other_spins_edge_above_the_conduction_band_bottom_eV": 2.5, "top_and_bottom_have_opposite_spins": false}, "ground_state": {"method": "r²SCAN+U+rVV10", "program": "our DFT code", "energy_above_hull_meV_per_atom": 59, "magnetic_order": "ferromagnetic", "kind_of_order_is_decided_in_this_method": false}, "notes_on_the_results": {"notes": ["The highest energy at which Cs 5p holds most of the states is −6.30 eV, and the next band begins 1.45 eV above that.", "The remaining notes are on the crystal's structure and ground state.", "The magnetic order is undecided, since the lowest states are too close to rank with confidence.", "The electrons with a U may settle in several states, and this is the lowest that a search found in this cell."]}, "run_times": {"this_property": ["Our DFT code, r²SCAN+U+rVV10 single point with density of states (9 atoms, 100 k-points, 800-point k-mesh for the density of states, spin-polarised): 3.0 min on 16 vCPUs (Intel Xeon)."]}}